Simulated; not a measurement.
{"formula": "(NH4)2PO3F·H2O", "space_group": "P2_1/c", "property": "relaxed structure and formation energy", "method": {"name": "r²SCAN+rVV10", "program": "dft", "known_error": "On molecular and organic crystals with hydrogen in our tests, none with a Hubbard U, it put 14 formation energies 0.1 eV per atom below their measured enthalpies, and made volumes 5% too small, on average. Its competing phases and elements may have used any of our builds. Put on one zero, their energies agreed within 0.13 meV per atom in nine of ten, but about one magnetic run in fifty ended in another state."}, "notes": ["A learned potential took the relaxation's first steps, and DFT finished it. No distortion of lower symmetry was looked for, except any that an order of spins or orbitals brings, so the crystal may be unstable against one.", "The hull is built from a list of measured and predicted phases of these elements, in the same method. Most of those were relaxed by a learned potential and then loosely by DFT, which in a few left the potential's cell as it was.", "The formation energy leaves out zero-point energy, which matters with so much hydrogen, and in our tests those of compounds rich in N–H bonds lay 0.06 to 0.19 eV per atom below their measured enthalpies.", "The cohesive energy is relative to free atoms, and not to free molecules.", "A label such as N1 counts that element's sites, in the structure's order.", "Our list of phases has no other structure of this formula, so none was compared.", "In a crystal of molecules, the gap in r²SCAN+rVV10 was typically 35 to 45% narrower than by G₀W₀ in our tests."], "values": {"formation_energy_eV_per_atom": -1.174, "energy_above_hull_meV_per_atom": 11, "cohesive_energy_eV_per_atom": 3.88, "band_gap_eV": 5.53, "gap_is_direct": false, "least_direct_gap_eV": 5.56, "density_g_per_cm3": 1.6, "volume_Å3_per_atom": 8.77, "magnetic_order": "none", "dimensions_of_bonding": 0, "is_polar": false, "nearest_neighbours_Å": {"H–O": 0.98, "N–H": 1.03, "P–O": 1.51, "P–F": 1.6}, "neighbours": {"N1 and N2": "4 H at 1.03 to 1.04 Å", "H1, H2, H3, H4, H5, H6, H8 and H9": "1 N at 1.03 to 1.04 Å, facing 1 O at 1.75 to 1.86 Å (N–H···O 159 to 175°)", "H7 and H10": "1 O at 0.98 Å, facing 1 O at 1.76 to 1.80 Å (O–H···O 168 to 175°)", "P": "3 O (1 at 1.51 and 2 at 1.52 Å) and 1 F at 1.60 Å", "O1, O2 and O4": "1 P at 1.51 to 1.52 Å", "O3": "2 H at 0.98 Å (105° apart)", "F": "1 P at 1.60 Å"}, "lowest_mixture_of_other_formulas": [{"formula": "NH4H2PO4", "space_group": "Fdd2", "share_of_atoms": 0.667, "formation_energy_eV_per_atom": -1.296, "structure_is_from": "the Materials Project"}, {"formula": "NH4F", "space_group": "P-43m", "share_of_atoms": 0.333, "formation_energy_eV_per_atom": -0.962, "structure_is_from": "our own calculations"}], "energy_above_that_mixture_meV_per_atom": 11}, "measured": ["Measured at 120 K: a = 6.308 Å, b = 8.317 Å, c = 12.758 Å and β = 98.40° (Durand et al., Spectrochimica Acta A, Molecular Spectroscopy 34, 123, 1978; COD 1529827). The relaxed volume is 4.6% smaller. In the measured cell, the relaxed fractional coordinates put the farthest atom 0.30 Å from its measured place.", "Measured: volume 9.20 Å³/atom (diffraction)."], "structure": {"cell": {"a": 6.194, "b": 8.168, "c": 12.648, "beta": 99.34}, "sites": [["N", "4e", 0.1796, 0.1824, 0.3551], ["N", "4e", 0.2139, 0.6796, 0.402], ["H", "4e", 0.0412, 0.1119, 0.3305], ["H", "4e", 0.0557, 0.7155, 0.4072], ["H", "4e", 0.1734, 0.2115, 0.8101], ["H", "4e", 0.1931, 0.2092, 0.4362], ["H", "4e", 0.2128, 0.5893, 0.345], ["H", "4e", 0.2877, 0.6378, 0.4767], ["H", "4e", 0.3351, 0.068, 0.0941], ["H", "4e", 0.3099, 0.1089, 0.3433], ["H", "4e", 0.3013, 0.7221, 0.8787], ["H", "4e", 0.399, 0.5693, 0.6777], ["P", "4e", 0.2984, 0.0803, 0.6379], ["O", "4e", 0.1569, 0.0362, 0.7209], ["O", "4e", 0.2234, 0.2342, 0.5755], ["O", "4e", 0.3839, 0.5461, 0.6011], ["O", "4e", 0.4582, 0.5731, 0.8217], ["F", "4e", 0.2537, 0.5626, 0.0509]], "relaxed_in": "r²SCAN+rVV10", "before_relaxation": {"source": "a calculated one from the Materials Project", "space_group": "P2_1/c", "cell": {"a": 6.379, "b": 8.367, "c": 12.733, "beta": 98.92}, "sites": [["N", "4e", 0.1751, 0.1738, 0.3562], ["N", "4e", 0.2118, 0.6826, 0.4011], ["H", "4e", 0.0375, 0.1087, 0.3302], ["H", "4e", 0.0589, 0.7235, 0.4048], ["H", "4e", 0.173, 0.2193, 0.8136], ["H", "4e", 0.1887, 0.1966, 0.4381], ["H", "4e", 0.2068, 0.5938, 0.3432], ["H", "4e", 0.2742, 0.6374, 0.4764], ["H", "4e", 0.2964, 0.0751, 0.0949], ["H", "4e", 0.3009, 0.1005, 0.3424], ["H", "4e", 0.3049, 0.724, 0.8791], ["H", "4e", 0.3712, 0.5653, 0.675], ["P", "4e", 0.3051, 0.0779, 0.6445], ["O", "4e", 0.1692, 0.0379, 0.7301], ["O", "4e", 0.2221, 0.2225, 0.5769], ["O", "4e", 0.3218, 0.5416, 0.5991], ["O", "4e", 0.4559, 0.5768, 0.8176], ["F", "4e", 0.2658, 0.571, 0.0622]]}}, "notes_on_the_results": {"notes": ["The strongest bonds, judged by their lengths, form separate NH₄, PO₃F and H₂O groups, and the shortest contact between those is H–O at 1.75 Å. Between atoms other than H it is O–O at 2.73 Å.", "The formation energy is relative to N₂ molecules, H₂ molecules, black P (measured enthalpies usually start from red P or else from white P, which lies higher), O₂ molecules and F₂ molecules.", "The NH₄F in the mixture lies 11 meV per atom below a measured form, which is in space group P6_3mc (COD 2107259).", "No moments survive from a start with parallel spins.", "The band gap is indirect, from the zone-boundary point k = (0.5, 0, 0) to Γ. The least direct gap lies at Γ. Here k is in the reciprocal axes of the conventional cell."]}, "run_times": {"relaxation_and_ground_state": ["The learned potential PET-MAD, first guess at the structure, which DFT may not use (72 atoms): 37 s on 4 vCPUs (Intel Xeon).", "r²SCAN+rVV10 single point (72 atoms, 16 k-points, spin-polarised): 11 s on 16 vCPUs (AMD EPYC).", "r²SCAN+rVV10 relaxation, 2 runs (72 atoms): 21 s (72 k-points, 2 steps) and 43 s (16 k-points, 11 steps) on 16 vCPUs (Intel Xeon).", "r²SCAN+rVV10 single point with band energies, 2 runs (72 atoms, 16 k-points): 13 s (bands at 28 k-points) and 48 s (bands at 90 k-points) on 16 vCPUs.", "Together these used 39 vCPU-minutes."]}}